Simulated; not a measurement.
{"formula": "SrCa4Se5", "space_group": "C2/m", "property": "Seebeck coefficient against doping and temperature", "of": {"carriers": "electrons"}, "method": {"name": "Boltzmann equation at a constant relaxation time, on r²SCAN's bands with spin–orbit coupling and without rVV10", "program": "The DFT code and BoltzTraP2 26.3.1", "known_error": "In our only tests with gaps over 1 eV in r²SCAN, on three oxides and TiCoSb, whose gaps reach 2.2 eV, it fell short of all 14 measured coefficients, typically by a third. Our checks add no k-points between the lines that a note describes, so a value can occasionally be off by several times what they show, above all where many bands cross near an edge, as in a supercell."}, "notes": ["Each mass is that of one parabolic band with as many electrons and the same conductivity or Seebeck coefficient.", "The values without an axis are for grains of all orientations side by side. In so low a symmetry the axes are the conductivity's principal ones, which are found anew at each doping and temperature.", "While one sign of carrier conducts, the coefficient depends on how the relaxation time changes with energy, and not on its length. The second set of values has scattering in proportion to the density of states, which in doped crystals missed measurements by more, nearly always falling short, and sometimes had the wrong sign.", "The highest power factor is sought among the dopings of 10¹⁷ to 10²¹ per cm³ that give the coefficient the carriers' own sign, and leave the Fermi level within 0.5 eV of the gap.", "Doping only moves the Fermi level in the static crystal's bands, which is crude at 10²¹ per cm³. Phonon drag and polarons are left out, and whether the crystal can be so doped or so heated isn't calculated.", "The remaining notes are on the crystal's structure and ground state.", "The gap in r²SCAN+rVV10 is typically 20 to 30% too narrow, by our tests."], "structure": {"cell": {"a": 14.016, "b": 4.225, "c": 10.356, "beta": 119.49}, "sites": [["Sr", "2a", 0, 0, 0], ["Ca", "4i", 0.2005, 0, 0.7968], ["Ca", "4i", 0.4012, 0, 0.5994], ["Se", "2c", 0, 0, 0.5], ["Se", "4i", 0.203, 0, 0.3069], ["Se", "4i", 0.3953, 0, 0.1047]], "relaxed_in": "r²SCAN+rVV10", "starting_structure": "a calculated one from the Alexandria database"}, "values": {"net_doping_per_cm3": [1e+18, 1e+19, 1e+20, 1e+21], "seebeck_coefficient_microvolt_per_K": {"300 K": [-494, -299, -124, -32], "600 K": [-585, -388, -198, -61], "900 K": [-638, -440, -247, -87]}, "seebeck_coefficient_with_scattering_by_density_of_states_microvolt_per_K": {"300 K": [-449, -255, -91, -18], "600 K": [-538, -341, -157, -37], "900 K": [-590, -392, -201, -55]}, "seebeck_coefficient_by_axis_microvolt_per_K": {"best conducting": {"300 K": [-494, -298, -124, -32], "600 K": [-585, -387, -198, -62], "900 K": [-638, -440, -247, -89]}, "second": {"300 K": [-494, -299, -124, -31], "600 K": [-585, -387, -198, -62], "900 K": [-638, -440, -247, -88]}, "third": {"300 K": [-495, -299, -125, -33], "600 K": [-585, -388, -199, -59], "900 K": [-638, -440, -246, -83]}}, "conductivity_over_relaxation_time_1e18_per_ohm_m_s": {"300 K": [0.07, 0.7, 6.9, 62], "600 K": [0.068, 0.68, 6.7, 62], "900 K": [0.066, 0.66, 6.6, 60]}, "conductivity_over_relaxation_time_by_axis_1e18_per_ohm_m_s": {"best conducting": {"300 K": [0.07, 0.7, 6.9, 62], "600 K": [0.068, 0.68, 6.8, 62], "900 K": [0.066, 0.66, 6.6, 61]}, "second": {"300 K": [0.07, 0.7, 6.9, 62], "600 K": [0.068, 0.68, 6.7, 62], "900 K": [0.066, 0.66, 6.6, 61]}, "third": {"300 K": [0.069, 0.69, 6.8, 61], "600 K": [0.068, 0.68, 6.7, 61], "900 K": [0.066, 0.66, 6.5, 59]}}, "fermi_level_above_the_conduction_band_bottom_eV": {"300 K": [-0.08, -0.02, 0.07, 0.34], "600 K": [-0.22, -0.1, 0.04, 0.33], "900 K": [-0.38, -0.2, 0.0, 0.32]}, "conductivity_mass_in_electron_masses": {"300 K": [0.4, 0.4, 0.41, 0.46], "600 K": [0.41, 0.41, 0.42, 0.46], "900 K": [0.43, 0.43, 0.43, 0.47]}, "seebeck_mass_in_electron_masses": {"300 K": [1.0, 1.0, 1.0, 1.1], "600 K": [1.0, 1.0, 1.0, 1.0], "900 K": [1.0, 1.0, 1.0, 1.0]}, "highest_power_factor_over_relaxation_time_1e10_W_per_m_K2_s": {"300 K": 11, "600 K": 29, "900 K": 52}, "doping_at_that_power_factor_per_cm3": {"300 K": 9e+19, "600 K": 2e+20, "900 K": 4e+20}, "seebeck_coefficient_at_that_power_factor_microvolt_per_K": {"300 K": -129, "600 K": -135, "900 K": -140}, "gap_of_these_bands_eV": 2.38}, "ground_state": {"method": "r²SCAN+rVV10", "program": "dft", "energy_above_hull_meV_per_atom": 9, "magnetic_order": "none"}, "notes_on_the_results": {"notes": ["The bands have a gap of 2.38 eV, against a gap of 2.51 eV without spin–orbit coupling.", "Within 0.3 eV of their bottom, the conduction bands have minima at the zone-boundary point k = (1, 0, 0) (one valley) and at the zone-boundary point k = (0.5, 0.5, 0) (2 valleys). Here k is in the reciprocal axes of the conventional cell. Valleys with a barrier of under 15 meV between them count as one. Where two bands cross, the interpolation can make the crossing look like a valley.", "The sums count the calculated bands' states within 1.2 eV of the band edges, with BoltzTraP2's limit on the Fermi function's argument (fd._FD_XMAX) set to 60. For the second set, our script finds the mean squared velocity at each energy in bins of 0.005 meV, on up to eight randomly shifted k-meshes.", "BoltzTraP2 interpolated the bands from 1,213 k-points that symmetry leaves distinct, and misses further points near the edges by about 1 meV. The crystal's lattice planes lie up to 9.0 Å apart, so each k-point near a band edge was put on a line of 12 across the zone, at right angles to those planes. As a check, the sums were repeated with lines of half as many, and with a Fourier series that is smoother from one line to the next, each time with other random shifts. That changes the given tables of Seebeck coefficients and conductivities by 3% or less, with a coefficient's size taken as at least 86 μV/K and at most 500."]}, "run_times": {"this_property": ["r²SCAN single point, 2 runs (10 atoms): 9 s (36 k-points) and 18 s (144 k-points) on 4 vCPUs (AMD EPYC).", "r²SCAN single point with band energies (10 atoms, 36 k-points, bands at 86 k-points): 12 s on 16 vCPUs (AMD EPYC).", "r²SCAN single point with band energies (10 atoms, 36 k-points, bands at 53 k-points): 17 s on 4 vCPUs (AMD EPYC).", "r²SCAN+SOC single point with band energies, 3 runs (10 atoms, 36 k-points): from 45 s (bands at 43 k-points) to 89 s (bands at 247 k-points) on 16 vCPUs (Intel Xeon), summing to 3.5 min.", "r²SCAN+SOC single point with band energies, 4 runs (10 atoms, 36 k-points): from 57 s (bands at 193 k-points) to 6.1 min (bands at 192 k-points) on 16 vCPUs (Intel Xeon), summing to 10 min.", "BoltzTraP2, band interpolation and Boltzmann transport, 3 runs (10 atoms, 11 bands): from 12 s to 16 s (both of those: 1,213 irreducible k-points) on 4 vCPUs (AMD EPYC), summing to 42 s.", "BoltzTraP2, band interpolation and search for valleys (10 atoms, 11 bands, 449 irreducible k-points): 5 s on 4 vCPUs (AMD EPYC).", "Together these used 3.9 vCPU-hours."]}}